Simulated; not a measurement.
{"formula": "Sc3MgIn2", "space_group": "C2/m", "property": "Bader charges", "method": {"name": "r²SCAN, with Bader's analysis of the density", "program": "our DFT code", "known_error": "In our tests on over 100 crystals, our DFT code's and VASP's mean charges of an element differed by 0.01 e in the median, and by about 0.3 e at most, in perchlorates, where our DFT code's match a calculation with all the electrons."}, "notes": ["Sites are numbered by element in the order of the structure's list, and are given only where an element's atoms differ by 0.05 e or more.", "A Bader charge is not an oxidation state: in a salt it's usually smaller, and in an alloy it also counts how the atoms share the space.", "Our own script averages the atoms' charges, and gives any maximum of the density on a bond between two like atoms of a non-metal or metalloid to those atoms.", "Electrons between the atoms, as in an electride, count as an atom's unless the density has a maximum there."], "caution": "The crystal's structure or ground state is in some doubt; see the notes after the results.", "values": {"mean_charges_e": {"Sc": 1.23, "Mg": 0.84, "In": -2.27}, "charges_of_unlike_sites_e": {"Sc1": 1.22, "Sc2": 1.29, "Sc3": 1.19, "In1": -2.97, "In2": -1.47, "In3": -2.33}, "mean_basin_volumes_Å3": {"Sc": 14.5, "Mg": 12.2, "In": 39.2}}, "structure": {"cell": {"a": 8.855, "b": 4.924, "c": 12.322, "beta": 93.01}, "sites": [["Sc", "4i", 0.0033, 0, 0.2516], ["Sc", "4i", 0.3312, 0, 0.5797], ["Sc", "4i", 0.3339, 0, 0.0802], ["Mg", "4i", 0.331, 0, 0.8313], ["In", "2a", 0, 0, 0], ["In", "2c", 0, 0, 0.5], ["In", "4i", 0.3359, 0, 0.3232]], "relaxed_in": "r²SCAN", "starting_structure": "a calculated one from the Alexandria database"}, "ground_state": {"method": "r²SCAN", "program": "our DFT code", "energy_above_hull_meV_per_atom": 25, "magnetic_order": "antiferromagnetic"}, "notes_on_the_results": {"notes": ["The remaining notes are on the crystal's structure and ground state.", "The crystal's relaxation began in space group P-3m1 with 12 atoms in the primitive cell, and didn't keep that symmetry.", "DFT often gives a metal weak moments that the real one lacks, so this one's may not be real."]}, "run_times": {"this_property": ["Our DFT code, r²SCAN single point with Bader charges (24 atoms, 200 k-points, spin-polarised): 1.9 min on 16 vCPUs (AMD EPYC)."]}}